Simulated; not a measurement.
{"formula": "ScZr3C2", "space_group": "P-3m1", "property": "optical response and colour of a metal", "method": {"name": "r²SCAN", "program": "dft", "known_error": "In our tests on 21 metals, its reflectance near 633 nm missed the measured one by 4 percentage points in the median, but by 19 to 28 in copper, TiN and AuAl₂, and in an earlier test by 38 in VN."}, "notes": ["The spectrum is that of independent particles, without local fields or spin–orbit coupling. The free electrons' damping isn't calculated, but taken as 0.1 eV. The transitions between bands are smeared by 0.1 eV, and their lifetimes, which would smooth peaks and dips, are left out.", "A reflectance is a flat surface's at normal incidence, and the colour is that of its mirror reflection in daylight. They and ε are means over polarisations. The film is free-standing and has that mean ε, and the sunlight is AM1.5G. The sphere is far smaller than the wavelength, and a value for a range is a mean over photon energy. The dip is the lowest clear local minimum from 390 to 750 nm, and its place is only rough.", "The lowest plasmon is taken as the first energy at which ε₁ rises through zero with an ε₂ under 2, or under 5 if that zero is sharp. The strongest peak of energy loss can lie far higher. Over 8 eV ε₁ often grazes zero, so the plasmon can be many eV wide, and another zero could have counted. Its energy hasn't been tested against measurement."], "structure": {"cell": {"a": 6.655, "c": 5.507}, "sites": [["Sc", "2d", "1/3", "2/3", 0.2333], ["Zr", "6i", 0.1694, 0.8306, 0.7744], ["C", "1a", 0, 0, 0], ["C", "3e", 0.5, 0, 0]], "relaxed_in": "r²SCAN", "starting_structure": "a calculated one from the Alexandria database"}, "values": {"unscreened_plasma_energy_of_free_electrons_eV": 2.38, "least_unscreened_plasma_energy_over_polarisations_eV": 2.3, "polarisation_of_plasmon_and_onset": "none, as they are those of the mean ε", "lowest_plasmon_eV": 15.61, "interband_onset_eV": null, "reflectance_percent": {"450 nm": 35, "550 nm": 29, "633 nm": 39, "650 nm": 41}, "permittivity_at_633_nm": {"ε1": 1.6, "ε2": 9.7}, "dip_in_reflectance": {"wavelength_nm": 520, "reflectance_percent": 28}, "interband_ε2": {"0.5 eV": 66, "0.75 eV": 39, "1 eV": 28, "1.25 eV": 17, "1.5 eV": 11, "2 eV": 9.4, "3 eV": 12, "5 eV": 8.8}, "colour_CIELAB": {"L*": 63, "a*": 12, "b*": -4, "C*": 13}, "sunlight_absorbed_by_an_opaque_piece_percent": 53, "daylight_through_a_10_nm_film_percent": 50, "width_of_hyperbolic_range_eV": 0.0, "absorption_of_a_small_sphere_in_water_um2_per_um3": {"400 to 700 nm": 15, "700 to 1350 nm": 9.0}, "mean_interband_ε2_from_800_to_2500_nm": 30}, "ground_state": {"method": "r²SCAN", "program": "dft", "energy_above_hull_meV_per_atom": 98, "magnetic_order": "none"}, "notes_on_the_results": {"notes": ["The free electrons' plasma energy is 2.38 eV (2.3 across c and 2.5 along c). The mean ε₁ first rises through zero at 0.32 eV, but with an ε₂ of 63 that is too damped to count as a plasmon. The lowest zero that is sharp, or has little loss, is the plasmon at 15.61 eV.", "Up to 8 eV, the mean ε₂ of the transitions between bands has a local peak of 12 at 3.1 eV. It is already over 1 at 0.3 eV, the lowest energy that is looked at, so no onset is given. A clear window, in which it stays under 1 just above the plasmon, is looked for only where the plasmon lies under 5 eV.", "At 633 nm, depending on the polarisation, it reflects 39% across c and 41% along c, a contrast of 3 points by the unrounded values.", "Between 0.5 and 5 eV, a small sphere of it in water absorbs with its most prominent peak at 2.09 eV, where its cross-section for each volume is 19 μm² per μm³ and ε is 1.4 + 6.8i for the polarisation that absorbs most. By 5 eV that cross-section has risen further, to 47. The sphere's plasmon needs ε₁ near −3.5 and a small ε₂.", "From 6.82 eV to 7.96 eV, ε₁ is negative for one polarisation and positive for another, and that is the widest of several such stretches. But to count as hyperbolic it has to be larger in size than ε₂ in both, and no such range is 0.05 eV wide. Within that stretch it comes nearest at 6.97 eV, where ε is 0.77 + 5.6i across c and −1.4 + 9.3i along c."]}, "run_times": {"this_property": ["r²SCAN single point with independent-particle optics (12 atoms, 384 k-points, 160 bands, k·p interpolation between the k-points): 1.8 min on 4 vCPUs (Intel Xeon)."]}}